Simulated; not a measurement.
{"material": "amorphous Zn₆₇Ge₂₅Ga₈ oxide", "nominal_atomic_percent": {"Ga": 3.49, "Ge": 10.92, "O": 56.33, "Zn": 29.26}, "how_its_cells_were_made": "The learned potential PET-MAD-S 1.6 cooled 6 melts of about 103 atoms (starting temperature 3200 to 3700 K) at 71 to 81 K/ps, with its pressure corrected to DFT's, to 45% of their starting temperature, and then to 300 K in a few ps. VASP, in r²SCAN+rVV10 without spin, then relaxed each glass's atoms and volume at 0 K. Springs kept the hot anions from pairing. So fast a quench leaves more disorder than a real glass has, and the composition may really crystallise or unmix.", "cells": 6, "density": {"method": "The volume that VASP's r²SCAN+rVV10 gave after the learned potential's quench.", "known_error": "It was 4% from the measured density (root mean square) in 45 oxide glasses and dense films.", "g_per_cm3": 5.07}, "thermal_conductivity": {"method": "Calculated by the harmonic theory of Allen and Feldman, in r²SCAN+rVV10 without spin, by our plane-wave PAW DFT code. That relaxed each cell's atoms again at its volume, to 0.003 eV/Å, and found its force constants by perturbation theory, at 500 eV and Γ. They were interpolated to 4×4×4 wavevectors, with the long-ranged forces of the Born charges. A mode's diffusivity sums its couplings to the others by the heat flux, and we gave that sum's delta function a Gaussian's standard deviation of 0.93 to 0.96 meV, which is four spacings of the lower half of the modes. The modes have Bose–Einstein statistics, and the structure is frozen at every temperature. Anharmonicity, the long free paths of sound waves, any electrons' heat and a film's interfaces are left out.", "known_error": "It usually reads low, and it failed its check on films. For about 55 bulk oxide glasses at room temperature, it gave a median 0.8 of the measured value, and 0.65 to 1.1 for eight in ten. About a quarter of those were measured as diffusivities, which we multiplied by our own heat capacities. For 19 oxide and nitride films the median was 0.8 too, but that range was 0.5 to 1.6, and it predicted the changes between one laboratory's films no better than assuming none. In–Zn and In–Ga–Zn oxides read 0.45 to 0.75, and no oxide of Hf or Zr could be checked. Other temperatures are nearly unchecked, and the cold values can be much lower still, as Si₃N₄'s was at 100 K.", "numerical_tests": "In tests on three to fourteen oxide cells each, other k-points, a higher cutoff or HSE06 moved the value at 300 K by under 2%. Twice the atoms moved Al₂O₃'s by 2%, and SiO₂'s by −1 ± 8%. VASP's force constants, with our own sum, agreed within 3% in two cells.", "cautions": ["Some of these results are doubtful; see the notes after them."], "at_300_k_w_per_m_k": 0.703, "its_standard_error_over_the_cells": 0.02, "by_cell_at_300_k_w_per_m_k": {"1": 0.676, "2": 0.757, "3": 0.628, "4": 0.69, "5": 0.7, "6": 0.767}, "thermal_diffusivity_at_300_k_mm2_per_s": 0.279, "by_temperature_w_per_m_k": {"100 K": 0.437, "150 K": 0.551, "200 K": 0.622, "250 K": 0.67, "300 K": 0.703, "400 K": 0.743, "500 K": 0.766, "600 K": 0.779}, "notes_on_the_results": {"cautions": ["In cell 5, the Bragg reflections are near or over our limit for a glass, so there may be some crystalline order."]}}, "minimum_thermal_conductivity": {"method": "Cahill and Pohl's formula, for comparison, with the speeds of sound from Voigt's averages of VASP's r²SCAN+rVV10 elastic constants. For those a learned potential proposed how the ions follow a strain.", "known_error": "For about 75 oxides and nitrides, the value at 300 K was a median 1.0 times the measured one, and 0.7 to 1.6 for eight in ten. Such cells' Young's moduli average about a fifth under the measured ones, so the speeds are probably a tenth low.", "longitudinal_and_transverse_speeds_km_per_s": [4.82, 2.37], "at_300_k_w_per_m_k": 0.89, "at_high_temperature_w_per_m_k": 0.98}, "thermodynamics": {"method": "Our harmonic sums over the same r²SCAN+rVV10 modes of our DFT code, at constant volume.", "known_error": "They weren't checked against measurements. They leave out anharmonicity, expansion, the glass transition and the configurational entropy.", "heat_capacity_j_per_g_k": {"100 K": 0.234, "150 K": 0.33, "200 K": 0.402, "250 K": 0.456, "300 K": 0.497, "400 K": 0.549, "500 K": 0.58, "600 K": 0.598}, "vibrational_entropy_at_300_k_j_per_k_and_mole_of_atoms": 22.0, "zero_point_energy_mev_per_atom": 65.4}, "vibrations": {"method": "Our sums over the same harmonic r²SCAN+rVV10 modes and Allen–Feldman diffusivities of our DFT code, with the cells pooled. A participation ratio is 1 where all atoms share a mode's energy equally.", "known_error": "They weren't checked against measurements. In four cells of various glasses, VASP's wavenumbers agreed within about 5 cm⁻¹ (root mean square). So small a cell describes the lowest band poorly, and overstates a localised mode's participation ratio.", "columns": ["per cent of the modes", "their mean diffusivity in mm²/s", "per cent of the conductivity at 300 K", "their mean participation ratio at Γ", "per cent of the infrared intensity at Γ, by the Born charges of every cell"], "by_wavenumber_per_cm": {"0 to 50": [2.2, 0.717, 7.3, 0.18, 0.2], "50 to 100": [10.2, 0.427, 20.1, 0.33, 1.0], "100 to 150": [12.7, 0.388, 22.3, 0.37, 2.0], "150 to 200": [9.8, 0.335, 14.6, 0.4, 3.7], "200 to 250": [8.2, 0.287, 10.0, 0.41, 3.9], "250 to 300": [7.7, 0.207, 6.5, 0.38, 5.0], "300 to 350": [6.4, 0.162, 3.9, 0.32, 6.4], "350 to 400": [4.9, 0.145, 2.6, 0.22, 8.1], "400 to 450": [4.7, 0.149, 2.3, 0.17, 11.5], "450 to 500": [5.7, 0.174, 3.1, 0.2, 10.7], "500 to 550": [5.4, 0.174, 2.7, 0.2, 9.9], "550 to 600": [4.4, 0.133, 1.5, 0.14, 6.0], "600 to 650": [3.1, 0.094, 0.7, 0.09, 4.2], "650 to 700": [2.8, 0.061, 0.3, 0.07, 4.8], "700 to 750": [3.7, 0.121, 0.8, 0.11, 10.1], "750 to 800": [4.0, 0.117, 0.8, 0.1, 6.7], "800 to 850": [2.8, 0.09, 0.4, 0.07, 3.9], "850 to 900": [1.1, 0.034, 0.0, 0.03, 1.4], "900 to 950": [0.2, 0.014, 0.0, 0.02, 0.5]}}, "dielectric_response": {"method": "Perturbation theory in r²SCAN+rVV10 by our DFT code, on a shifted 2×2×2 mesh, with the ions' part from the harmonic modes at Γ. One soft mode can dominate that part in a cell, so these are medians over every cell.", "known_error": "These weren't themselves checked against measurements. In 356 oxide cells both constants were a median 2% above those of a method in VASP, whose static constant erred by about 25% against measured oxides. That one was 1.6 to 1.8 times too high for five of nine films with much La or Zr, and only 0.4 to 0.6 of the four highest measured constants, those of Nb₂O₅, SrTa₂O₆, LaLuO₃ and a bismuth borate.", "electronic_dielectric_constant": 3.63, "static_dielectric_constant": 11.2, "mean_born_charges_e": {"Ga": 2.89, "Ge": 3.23, "O": -1.9, "Zn": 2.11}}, "run_times": ["r²SCAN+rVV10 relaxation, perturbation theory with a field and Allen–Feldman sums in our DFT code, 6 runs (101 to 103 atoms): 604 to 731 s each on 16 vCPUs (AMD EPYC)."]}